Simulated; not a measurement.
{"title": "Co-reactant's ligand exchange, on α-cristobalite SiO₂(101) with 4.9 single silanols per nm²: first Mo(NtBu)₂(NMe₂)₂ binds at O–H and loses NMe₂ as HNMe₂; and in this step H₂O replaces the grafted group's NMe₂ with OH, releasing HNMe₂, helped by one H₂O from the gas, which passes the proton on", "sort": "co-reactant's ligand exchange", "process": "Steps of this sort occur in a co-reactant's half-cycle of atomic layer deposition. These molecules and this surface are one of many combinations that were calculated for comparison, and need not be a working process.", "equation": "O–Mo(NtBu)₂(NMe₂)* + H₂O + H₂O → O–Mo(NtBu)₂(OH)* + HNMe₂ + H₂O", "notation": "A star marks what is bound to the surface. The atoms before a grafted atom count the surface's hydrogens that its ligands have taken, and it may be bonded to more. NtBu is tert-butylimido and NMe₂ is dimethylamido. Energies from the gas include the helping molecule's own adsorption.", "surface": "α-cristobalite SiO₂(101) with 4.9 single silanols per nm², carrying the product of O–H* + Mo(NtBu)₂(NMe₂)₂ → O–Mo(NtBu)₂(NMe₂)* + HNMe₂. Its Mo atom is bonded to one O of the face's own", "molecules": ["Mo(NtBu)₂(NMe₂)₂, bis(tert-butylimido)bis(dimethylamido)molybdenum", "H₂O, water", "HNMe₂, dimethylamine"], "series": [{"series": "on α-cristobalite SiO₂(101) with 4.9 single silanols per nm²: first M(NtBu)₂(NMe₂)₂ binds at O–H and loses NMe₂ as HNMe₂; and in this step H₂O replaces the grafted group's NMe₂ with OH, releasing HNMe₂, helped by one H₂O from the gas, which passes the proton on", "what_changes": "the central atom M", "here": "Mo"}, {"series": "on α-cristobalite SiO₂(101) with 4.9 single silanols per nm²: first Mo(NtBu)₂(NMe₂)₂ binds at O–H and loses NMe₂ as HNMe₂; and in this step H₂O replaces the grafted group's NMe₂ with OH, releasing HNMe₂, with or without a helper, whose own adsorption counts in energies from the gas", "what_changes": "the helping molecule", "here": "one H₂O from the gas, which passes the proton on"}], "method": {"slab": "The slab was cut from the bulk crystal, with two sheets of tetrahedra. Its lowest layers are held at the bulk's places, and their cut bonds are capped with H. Its top was annealed with the learned potential PET-MAD-S 1.6, and r²SCAN+rVV10 then chose among several forms. The cell has r²SCAN+rVV10's own lattice constants. For this record DFT relaxed all but the 40 held atoms of the slab's 149 (MoSi₃₂C₁₀H₃₉N₃O₆₄), in a periodic cell of 12.86 by 12.86 Å at 99° (1.63 nm²) that is 27.5 Å high.", "dft": "Plane-wave PAW DFT in our DFT code, with a cutoff of 540 eV (around which the plane waves fade out), the Γ point alone, Gaussian smearing of 0.01 eV and a dipole correction. Each gas is one molecule in a box, at the same cutoff. Structures were converged on r²SCAN+rVV10's own forces, to 0.03 eV/Å unless a doubt says otherwise, by our optimiser, in which a learned potential only chooses the next point. Each energy is then a single point with a search for lower electronic states, magnetic ones included. The values in HSE06-D3(BJ), rev-vdW-DF2, RPBE and ωB97M-V are such single points on r²SCAN+rVV10's structures, and not those methods' own minima or saddles. RPBE has no dispersion term, so can put a state that dispersion binds, as it does a large adsorbed molecule, far too high.", "search": "Paths were searched with the potential PET-MAD (PET-MAD-S 1.6, learned from r²SCAN without spin), with D3(BJ) added. From 1 choice of reacting atoms it relaxed 224 poses with the bonds half made, tried to climb from 32 of them to saddles, and drove the bonds from 20 other starts, and found 45 paths, repeats included. A second learned potential made 167 further searches for saddles and relaxed 200 poses of the adsorbed gas. The path that is given began as the second potential's proposal. 5 of the lowest paths were then tried in DFT. The record gives one that runs downhill from the gas if there is one, and otherwise the lowest, preferring those without side reactions. Each saddle has a negative curvature in DFT, and was followed down on both sides. A lower path, or another reaction altogether, may exist. Any barrier between the gas and the path's start wasn't searched for in DFT.", "zero_point_terms": "They are harmonic, from the vibrations of 19 atoms at and around the reacting bonds, with all the others held. Each is for r²SCAN+rVV10's own states, and needn't suit a method whose value is between others.", "warnings": "The optimiser's points go through the program's interface for dynamics, which can warn of a trajectory's energy whenever the search jumps to an unrelated structure. A real change of electronic state at a given structure shows against its single point, and is then listed as a doubt."}, "known_errors": ["This sort of step missed our check against measurements. Against 4 measured apparent activation energies, of silanes with silica's OH and of water with Al–CH₃, with zero-point terms added, r²SCAN+rVV10 was off by 0.27 eV on average (31% of their mean size), and too low in 2. On the same structures the error was 0.26 eV (30%) in HSE06-D3(BJ), 0.28 eV (33%) in rev-vdW-DF2, 0.48 eV (56%) in RPBE. Of 5 differences over 0.3 eV between those cases, r²SCAN+rVV10 had the right sign in 3, and was off by 0.45 eV (55%) on average. One reference was measured in supercritical CO₂, and one is our slope through two measured rates. No barrier of a metal precursor, or on a nitride, was checked. As a rough test of energies, one molecule's ligand exchanges in r²SCAN+rVV10 released this share of a whole cycle's measured heat, which includes the film's condensation: 72% for Al₂O₃.", "In 97 random steps of this kind, searched with one potential, a second search with twice the tries found a path more than 0.1 eV lower, or one with no barrier, in 16, where barriers averaged 0.9 eV. Three slower ones hadn't ended, and neither search can find a mechanism that wasn't among its routes.", "On our structures, mostly of non-metals, VASP's single points repeated 133 of r²SCAN+rVV10's barriers to 0.008 eV on average (1% of their mean size), and 159 reaction energies to 0.012 eV (1%). A finer k-mesh moved such values by under 0.01 eV on average (under 1%), and by 0.17 eV at most.", "Energies are electronic ones, extrapolated to no smearing, with no zero-point, thermal or entropy terms and no spin–orbit coupling. They hold for this slab and coverage, and the slab's size wasn't varied for this case."], "reacting_bonds": {"site_and_mechanism": "at the grafted Mo, with H₂O passing the proton on", "bonds_to_form": ["H151–O153", "H154–N142", "Mo112–O150"], "bonds_to_break": ["O153–H154", "O150–H151"], "bonds_free_to_break_or_stay": ["Mo112–N142"]}, "outcome": "One saddle was found on the path. The path's largest rise is from the path's end to the products apart.", "values": [{"quantity": "barrier", "definition": "The energy of the saddle less that of the path's start.", "eV": null}, {"quantity": "saddle's energy from the gas", "definition": "The energy of the saddle less that of the reactants apart. It's negative where the saddle lies below the gas's level.", "eV": {"r²SCAN+rVV10": -0.77, "HSE06-D3(BJ)": -0.55, "rev-vdW-DF2": -0.6, "RPBE": 0.33, "ωB97M-V": -0.58}, "agreement": "The slab's 4 methods with dispersion agree on the sign, and span 0.22 eV, or 29% of r²SCAN+rVV10's value. RPBE, without dispersion, has the opposite sign to r²SCAN+rVV10.", "zero_point_term_to_add_eV": {"r²SCAN+rVV10": 0.12}}, {"quantity": "reverse barrier", "definition": "The energy of the saddle less that of the path's end.", "eV": {"r²SCAN+rVV10": 0.72, "HSE06-D3(BJ)": 0.72, "rev-vdW-DF2": 0.67, "RPBE": 0.65, "ωB97M-V": 0.84}, "agreement": "The slab's 4 methods with dispersion span 0.17 eV, or 24% of r²SCAN+rVV10's value.", "zero_point_term_to_add_eV": {"r²SCAN+rVV10": -0.18}}, {"quantity": "largest rise", "definition": "Each method's own largest rise from one state to a later one, between the reactants and the products, among the states that it calculated. In r²SCAN+rVV10 it's from the path's end to the products apart.", "eV": null}, {"quantity": "adsorption energy", "definition": "The energy of the path's start less that of the reactants apart. It's negative where the gas binds, before it reacts. Only places near the reacting sites were searched.", "eV": null}, {"quantity": "reaction energy", "definition": "The energy of the products apart less that of the reactants apart. It's negative where the step releases energy. The surface after was relaxed from this path's end, and may not be in its lowest form.", "eV": {"r²SCAN+rVV10": 0.21, "HSE06-D3(BJ)": 0.26, "rev-vdW-DF2": 0.25, "RPBE": -0.16, "ωB97M-V": 0.22}, "agreement": "The slab's 4 methods with dispersion agree on the sign, and span 0.05 eV, or 24% of r²SCAN+rVV10's value. RPBE, without dispersion, has the opposite sign to r²SCAN+rVV10.", "zero_point_term_to_add_eV": {"r²SCAN+rVV10": 0.06}}, {"quantity": "reaction energy to the lowest product found", "definition": "The same equation's energy, to the lowest product of a separate search over sites and conformers, which a learned potential proposed and DFT relaxed. No path to that product was calculated. This case's series take this value. Its route or site, before it relaxed: at the grafted Mo, with H₂O passing the proton on. In it Mo112 is bonded to N131, N117, O98 and O150; O150 is bonded to H152 and Mo112.", "eV": {"r²SCAN+rVV10": -0.04, "HSE06-D3(BJ)": 0.0, "rev-vdW-DF2": 0.01, "RPBE": -0.35, "ωB97M-V": -0.05}, "agreement": "The slab's 4 methods with dispersion lie on both sides of zero, and span 0.06 eV. RPBE, without dispersion, has the same sign as r²SCAN+rVV10."}, {"quantity": "reaction energy before anything leaves", "definition": "The energy of the path's end less that of the reactants apart.", "eV": {"r²SCAN+rVV10": -1.49, "HSE06-D3(BJ)": -1.27, "rev-vdW-DF2": -1.27, "RPBE": -0.32, "ωB97M-V": -1.42}, "agreement": "The slab's 4 methods with dispersion agree on the sign, and span 0.22 eV, or 15% of r²SCAN+rVV10's value. RPBE, without dispersion, has the same sign as r²SCAN+rVV10.", "zero_point_term_to_add_eV": {"r²SCAN+rVV10": 0.3}}, {"quantity": "desorption energy of what leaves", "definition": "The energy of the products apart less that of the path's end. It includes the surface's relaxation afterwards, and no barrier to it was searched for.", "eV": {"r²SCAN+rVV10": 1.7, "HSE06-D3(BJ)": 1.53, "rev-vdW-DF2": 1.53, "RPBE": 0.16, "ωB97M-V": 1.63}, "agreement": "The slab's 4 methods with dispersion agree on the sign, and span 0.17 eV, or 10% of r²SCAN+rVV10's value. RPBE, without dispersion, has the same sign as r²SCAN+rVV10.", "zero_point_term_to_add_eV": {"r²SCAN+rVV10": -0.24}}], "rate_constants": {"about": "log₁₀ of rates in s⁻¹ over one saddle at one site, by harmonic transition-state theory. Each takes its method's energies, and r²SCAN+rVV10's quantum vibrations of the atoms that the zero-point terms cover, with those under 50 cm⁻¹ raised to that. The spread is that of the methods with dispersion. It isn't the whole error, since tunnelling, other paths, anharmonic motion and the other atoms' entropy are left out. None is given where a barrier is too low for the theory, or from a molecule that the method binds by under 3kT. They haven't been checked against measurements, and aren't rates of growth or etching.", "tables": [{"of": "Backwards from the path's end over the saddle. The molecule can desorb instead, so this doesn't rank gases by how readily they react.", "rates": [{"celsius": 100, "log10_per_second": {"r²SCAN+rVV10": 5.3, "HSE06-D3(BJ)": 5.2, "rev-vdW-DF2": 5.8, "RPBE": null, "ωB97M-V": 3.6}, "spread_in_decades": 2.2}, {"celsius": 200, "log10_per_second": {"r²SCAN+rVV10": 6.9, "HSE06-D3(BJ)": 6.8, "rev-vdW-DF2": 7.3, "RPBE": null, "ωB97M-V": 5.5}, "spread_in_decades": 1.8}, {"celsius": 300, "log10_per_second": {"r²SCAN+rVV10": 7.9, "HSE06-D3(BJ)": 7.8, "rev-vdW-DF2": 8.3, "RPBE": null, "ωB97M-V": 6.8}, "spread_in_decades": 1.5}, {"celsius": 400, "log10_per_second": {"r²SCAN+rVV10": 8.6, "HSE06-D3(BJ)": 8.6, "rev-vdW-DF2": 8.9, "RPBE": null, "ωB97M-V": 7.7}, "spread_in_decades": 1.2}]}]}, "states": {"about": "All of these are r²SCAN+rVV10's, unless a key names another method. An atom's number is its place in the cell, and a bonded neighbour is any atom within about 1.3 times the sum of the covalent radii, which at a saddle can be a mere contact. Energies count from the surface before the step, with any arriving gas far away. An imaginary wavenumber is from DFT's curvature along a direction that the optimiser's model gave, so its size is a lower limit. Stiff vibrations are the harmonic ones above 1300 cm⁻¹, of the atoms around the reacting bonds alone. A slab's gap and edges are those of the whole thin slab at its k-points, surface states and underside included, so they aren't the material's own. Where a molecule has no bound empty level, its LUMO is a state of its box. The dipole is the whole cell's, and is positive where its positive end is on top.", "in_order": [{"state": "the surface before the step", "is": "a minimum", "lengths_Å": {"Mo112–N142": 1.94}, "bonded_neighbours_Å": {"Mo112": "N131 1.74, N117 1.78, N142 1.94, O98 1.92", "N142": "C141 1.45, C143 1.45, Mo112 1.94"}, "bader_charges_e": {"Mo112": 2.35, "N142": -1.17}, "gap_eV": {"r²SCAN+rVV10": 3.62, "HSE06-D3(BJ)": 4.5}, "band_edges_from_the_vacuum_eV": {"r²SCAN+rVV10": {"highest_filled": -5.55, "lowest_empty": -1.92}, "HSE06-D3(BJ)": {"highest_filled": -6.11, "lowest_empty": -1.61}}, "dipole_e_Å": 0.54}, {"state": "the first arriving gas", "is": "a molecule of H₂O", "lengths_Å": {"O150–H151": 0.96}, "stiff_vibrations_per_cm": [1642, 3811, 3913], "bonded_neighbours_Å": {"O150": "H151 0.96, H152 0.96", "H151": "O150 0.96"}, "bader_charges_e": {"O150": -1.13, "H151": 0.57}, "homo_lumo_gap_eV": {"r²SCAN+rVV10": 7.22, "HSE06-D3(BJ)": 7.97}}, {"state": "the second arriving gas", "is": "a molecule of H₂O", "lengths_Å": {"O153–H154": 0.96}, "stiff_vibrations_per_cm": [1642, 3811, 3913], "bonded_neighbours_Å": {"O153": "H154 0.96, H155 0.96", "H154": "O153 0.96"}, "bader_charges_e": {"O153": -1.13, "H154": 0.57}, "homo_lumo_gap_eV": {"r²SCAN+rVV10": 7.22, "HSE06-D3(BJ)": 7.97}}, {"state": "the path's start", "is": "a minimum", "energy_eV": -0.82, "lengths_Å": {"H151–O153": 1.78, "H154–N142": 1.61, "Mo112–O150": 2.48, "O153–H154": 1.03, "O150–H151": 0.98, "Mo112–N142": 2.05}, "bonded_neighbours_Å": {"Mo112": "N131 1.72, N117 1.77, N142 2.05, O98 1.95, O150 2.48", "N142": "C141 1.46, C143 1.46, Mo112 2.05", "O150": "H152 0.97, H151 0.98, Mo112 2.48", "H151": "O150 0.98", "O153": "H155 0.96, H154 1.03", "H154": "O153 1.03"}, "bader_charges_e": {"Mo112": 2.37, "N142": -1.16, "O150": -1.24, "H151": 0.63, "O153": -1.22, "H154": 0.61, "sum over the atoms from the gas": -0.04}, "gap_eV": {"r²SCAN+rVV10": 3.49, "HSE06-D3(BJ)": 4.43}, "dipole_e_Å": 0.86}, {"state": "the saddle", "is": "a saddle", "energy_eV": -0.77, "lengths_Å": {"H151–O153": 1.63, "H154–N142": 1.32, "Mo112–O150": 2.39, "O153–H154": 1.19, "O150–H151": 1.0, "Mo112–N142": 2.1}, "angles_deg": {"H154–O153–H151": 77, "O150–H151–O153": 156, "O153–H154–N142": 173, "Mo112–N142–H154": 114, "H151–O150–Mo112": 115, "N142–Mo112–O150": 76}, "imaginary_wavenumber_per_cm": 540, "bonded_neighbours_Å": {"Mo112": "N131 1.73, N117 1.76, N142 2.10, O98 1.95, O150 2.39", "N142": "H154 1.32, C141 1.46, C143 1.47, Mo112 2.10", "O150": "H152 0.97, H151 1.00, Mo112 2.39", "H151": "O150 1.00", "O153": "H155 0.96, H154 1.19", "H154": "O153 1.19, N142 1.32"}, "bader_charges_e": {"Mo112": 2.38, "N142": -1.16, "O150": -1.25, "H151": 0.64, "O153": -1.22, "H154": 0.57}, "gap_eV": {"r²SCAN+rVV10": 3.48, "HSE06-D3(BJ)": 4.43}, "dipole_e_Å": 0.84}, {"state": "the path's end", "is": "a minimum", "energy_eV": -1.49, "lengths_Å": {"H151–O153": 0.98, "H154–N142": 1.02, "Mo112–O150": 2.03, "O153–H154": 3.19, "O150–H151": 1.8, "Mo112–N142": 2.25}, "bonded_neighbours_Å": {"Mo112": "N131 1.72, N117 1.80, N142 2.25, O98 1.96, O150 2.03", "N142": "H154 1.02, C141 1.47, C143 1.48, Mo112 2.25", "O150": "H152 0.96, Mo112 2.03", "H151": "O153 0.98", "O153": "H155 0.97, H151 0.98", "H154": "N142 1.02"}, "bader_charges_e": {"Mo112": 2.42, "N142": -1.07, "O150": -1.22, "H151": 0.62, "O153": -1.22, "H154": 0.41}, "gap_eV": {"r²SCAN+rVV10": 3.4, "HSE06-D3(BJ)": 4.42}, "dipole_e_Å": 0.98}, {"state": "the surface after the step", "is": "a minimum", "lengths_Å": {"Mo112–O150": 1.91}, "stiff_vibrations_per_cm": [3831], "bonded_neighbours_Å": {"Mo112": "N131 1.72, N117 1.77, O98 1.90, O150 1.91", "O150": "H152 0.96, Mo112 1.91"}, "bader_charges_e": {"Mo112": 2.44, "O150": -1.12}, "gap_eV": {"r²SCAN+rVV10": 3.79, "HSE06-D3(BJ)": 4.75}, "band_edges_from_the_vacuum_eV": {"r²SCAN+rVV10": {"highest_filled": -6.04, "lowest_empty": -2.24}, "HSE06-D3(BJ)": {"highest_filled": -6.65, "lowest_empty": -1.89}}, "dipole_e_Å": 0.5}, {"state": "the first leaving gas", "is": "a molecule of C₂H₇N", "lengths_Å": {"H154–N142": 1.01}, "bonded_neighbours_Å": {"N142": "H154 1.01, C141 1.45, C143 1.45", "H154": "N142 1.01"}, "bader_charges_e": {"N142": -1.03, "H154": 0.34}, "homo_lumo_gap_eV": {"r²SCAN+rVV10": 5.15, "HSE06-D3(BJ)": 5.61}}, {"state": "the second leaving gas", "is": "a molecule of H₂O", "lengths_Å": {"H151–O153": 0.96}, "stiff_vibrations_per_cm": [1641, 3812, 3912], "bonded_neighbours_Å": {"H151": "O153 0.96", "O153": "H155 0.96, H151 0.96"}, "bader_charges_e": {"H151": 0.57, "O153": -1.13}, "homo_lumo_gap_eV": {"r²SCAN+rVV10": 7.22, "HSE06-D3(BJ)": 7.97}}]}, "structures": {"about": "Positions in Å of the reacting groups and the atoms that hold them, with the vacuum along +z. The slab is periodic in its plane, so two bonded atoms may be printed a cell apart. The minima and saddles are r²SCAN+rVV10's.", "the path's start": "O98 1.39 11.30 13.77; Mo112 1.00 11.10 15.67; N117 1.48 12.72 16.20; N131 1.96 9.96 16.54; C141 -0.94 11.21 18.01; N142 -0.84 11.03 16.57; C143 -1.62 12.04 15.85; H144 -1.98 11.09 18.33; H145 -0.33 10.47 18.52; H146 -0.60 12.21 18.32; H147 -2.69 11.83 15.93; H148 -1.39 12.01 14.78; H149 -1.41 13.05 16.22; O150 -0.05 9.14 14.58; H151 -0.84 8.75 15.01; H152 0.45 8.41 14.18; O153 -2.24 8.84 16.11; H154 -1.69 9.68 16.35; H155 -2.21 8.26 16.87", "the saddle": "O98 1.27 11.29 13.78; Mo112 0.85 10.92 15.65; N117 1.29 12.49 16.33; N131 1.80 9.72 16.44; C141 -1.11 10.99 18.01; N142 -1.03 10.79 16.57; C143 -1.84 11.80 15.86; H144 -2.15 10.85 18.35; H145 -0.48 10.26 18.52; H146 -0.78 11.99 18.30; H147 -2.91 11.61 16.01; H148 -1.66 11.74 14.78; H149 -1.60 12.81 16.20; O150 -0.23 9.13 14.48; H151 -1.01 8.73 14.96; H152 0.33 8.41 14.16; O153 -2.26 8.69 15.99; H154 -1.66 9.66 16.33; H155 -2.20 8.01 16.66", "the path's end": "O98 1.61 11.21 13.83; Mo112 1.13 11.40 15.72; N117 1.83 13.03 16.02; N131 2.06 10.19 16.51; C141 0.14 11.66 18.77; N142 -0.35 11.68 17.38; C143 -1.19 12.87 17.13; H144 -0.70 11.75 19.47; H145 0.68 10.74 18.95; H146 0.81 12.50 18.92; H147 -2.02 12.91 17.85; H148 -1.60 12.82 16.12; H149 -0.58 13.77 17.23; O150 -0.70 10.75 15.11; H151 -1.42 9.13 15.42; H152 -0.73 10.58 14.16; O153 -1.90 8.30 15.60; H154 -0.94 10.87 17.23; H155 -1.34 7.58 15.27"}, "run_times": ["search for the lowest product with the learned potential PET-MAD and D3(BJ), 2 runs (155 to 159 atoms): 603 to 1,005 s each on 16 vCPUs (AMD EPYC).", "first guesses at the step's saddles with the learned potential PET-MAD and D3(BJ), 2 runs (155 to 159 atoms): 671 to 811 s each on 16 vCPUs (AMD EPYC, Intel Xeon).", "relaxations with a learned potential, and not DFT, 3 runs (142 to 155 atoms): 49 to 63 s each on one shared H100.", "checks of the proposed structures with the learned potential PET-MAD and D3(BJ), 3 runs (155 to 159 atoms): 81 to 746 s each on 8 vCPUs (AMD EPYC, Intel Xeon).", "r²SCAN+rVV10 relaxation in our DFT code, with the learned potential PET-MAD choosing the steps, 16 runs (112 to 155 atoms): 32 to 418 s each on 16 vCPUs (AMD EPYC, AMD EPYC 9R45, Intel Xeon).", "r²SCAN+rVV10 single point in our DFT code, with a search for lower electronic states, 19 runs (112 to 155 atoms): 43 to 394 s each on 16 vCPUs (AMD EPYC, Intel Xeon).", "r²SCAN+rVV10 relaxation of a molecule in our DFT code, with the learned potential PET-MAD choosing the steps (47 atoms): 85 s on 16 vCPUs (Intel Xeon).", "r²SCAN+rVV10 single point of a molecule in our DFT code, with a search for lower electronic states (47 atoms): 122 s on 16 vCPUs (Intel Xeon).", "search for the step's paths with the learned potential PET-MAD and D3(BJ) (155 atoms): 7,262 s on 16 vCPUs (AMD EPYC).", "searches for saddles and their ends with a learned potential, and not DFT, 3 runs (155 atoms): 23 to 116 s each on one shared H100.", "turning groups about their bonds, with no energies: 3 s on 4 vCPUs (AMD EPYC).", "r²SCAN+rVV10 relaxation of a molecule in our DFT code, with the learned potential PET-MAD choosing the steps, 4 runs (3 to 10 atoms): 12 to 35 s each on 8 vCPUs (AMD EPYC, AMD EPYC 9755).", "r²SCAN+rVV10 single point of a molecule in our DFT code, with a search for lower electronic states, 4 runs (3 to 10 atoms): 15 to 37 s each on 8 vCPUs (AMD EPYC, AMD EPYC 9755).", "r²SCAN+rVV10 search for saddles and their ends in our DFT code, with the learned potential PET-MAD choosing the steps (155 atoms): 2,279 s on 16 vCPUs (Intel Xeon).", "rev-vdW-DF2 single point in our DFT code, with a search for lower electronic states, 2 runs (142 to 149 atoms): 55 to 134 s each on 16 vCPUs (AMD EPYC, Intel Xeon).", "RPBE single point in our DFT code, with a search for lower electronic states, 2 runs (142 to 149 atoms): 36 to 54 s each on 16 vCPUs (AMD EPYC, Intel Xeon).", "HSE06-D3(BJ) single point in our DFT code, with a search for lower electronic states, 2 runs (142 to 149 atoms): 191 to 570 s each on 16 vCPUs (AMD EPYC, Intel Xeon).", "ωB97M-V single point in our DFT code, with a search for lower electronic states, 2 runs (142 to 149 atoms): 609 to 1,137 s each on 16 vCPUs (AMD EPYC, Intel Xeon).", "rev-vdW-DF2 single point of a molecule in our DFT code, with a search for lower electronic states, 3 runs (3 to 10 atoms): 11 to 33 s each on 8 vCPUs (AMD EPYC, AMD EPYC 9755, Intel Xeon).", "RPBE single point of a molecule in our DFT code, with a search for lower electronic states, 3 runs (3 to 10 atoms): 6 to 19 s each on 8 vCPUs (AMD EPYC, AMD EPYC 9755, Intel Xeon).", "HSE06-D3(BJ) single point of a molecule in our DFT code, with a search for lower electronic states, 3 runs (3 to 10 atoms): 12 to 34 s each on 8 vCPUs (AMD EPYC, AMD EPYC 9755, Intel Xeon).", "ωB97M-V single point of a molecule in our DFT code, with a search for lower electronic states, 3 runs (3 to 10 atoms): 34 to 136 s each on 8 vCPUs (AMD EPYC, AMD EPYC 9755, Intel Xeon).", "rev-vdW-DF2 single points on 4 structures in our DFT code, with a search for lower electronic states (155 atoms): 202 s on 16 vCPUs (AMD EPYC).", "RPBE single points on 4 structures in our DFT code, with a search for lower electronic states (155 atoms): 486 s on 16 vCPUs (Intel Xeon).", "HSE06-D3(BJ) single points on 4 structures in our DFT code, with a search for lower electronic states (155 atoms): 1,317 s on 16 vCPUs (Intel Xeon).", "ωB97M-V single points on 4 structures in our DFT code, with a search for lower electronic states (155 atoms): 2,992 s on 16 vCPUs (AMD EPYC).", "r²SCAN+rVV10 force constants by finite differences in our DFT code, 5 runs (142 to 155 atoms): 959 to 4,975 s each on 16 vCPUs (Intel Xeon).", "r²SCAN+rVV10 force constants by finite differences in our DFT code, 3 runs (3 to 10 atoms): 35 to 260 s each on 8 vCPUs (AMD EPYC, AMD EPYC 9755, Intel Xeon)."]}